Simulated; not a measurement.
{"formula": "Ce2Tc2Ge2C", "space_group": "C2/m", "property": "electric field gradients and quadrupole couplings", "method": {"name": "r²SCAN", "program": "dft", "known_error": "In our tests on 74 crystals, none a known magnet or with a U, 83 quadrupole couplings lay typically 10% from the measured ones, but small ones can be far off, and in four salts with nearly degenerate d orbitals Fe's Mössbauer splittings were mostly 1.6 to 3 times too large."}, "notes": ["The gradients are for atoms at rest. Vzz is the tensor's principal value of largest size. A coupling is the size of eQVzz/h, for the isotope's tabulated quadrupole moment Q (Stone, IAEA, INDC(NDS)-0833, 2021).", "Spin–orbit coupling is left out, which can move the gradients at and beside Ce. In our tests it moved some heavy elements' by next to nothing, and Bi's in Bi₂Se₃ by over half.", "The gradients are those of the magnetic state, whose order, uneven filling of the orbitals or slight distortion can give a site a gradient or an asymmetry that the structure's symmetry forbids. Where it makes a site's atoms differ, the largest is given. An NQR line leaves out the hyperfine field of that order, which would split it.", "The remaining notes are on the crystal's structure and ground state.", "r²SCAN leaves the 4f electron of trivalent Ce at the Fermi level, which can make an insulator a metal. A partly filled 4f shell has several states in r²SCAN, and a calculation can end in one that is up to 0.1 eV per atom above the lowest.", "r²SCAN can give a metal moments that are too large, or that the real one lacks, and can choose the wrong order."], "caution": "Some of these results are doubtful; see the notes after them.", "values": {"sites": {"Ce": {"Vzz_1e21_V_per_m2": null}, "Tc": {"Vzz_1e21_V_per_m2": -2.4, "asymmetry": 0.21, "isotope": "99Tc", "quadrupole_coupling_size_MHz": 7.47, "highest_NQR_line_MHz": 1.24}, "Ge": {"Vzz_1e21_V_per_m2": 10.8, "asymmetry": 0.38, "Vzz_axis": "at 58° to its shortest bond (to Tc)", "isotope": "73Ge", "quadrupole_coupling_size_MHz": 51.3, "highest_NQR_line_MHz": 8.46}, "C": {"Vzz_1e21_V_per_m2": -3.16, "asymmetry": 0.39}}}, "structure": {"cell": {"a": 11.219, "b": 4.181, "c": 7.215, "beta": 128.07}, "sites": [["Ce", "4i", 0.4366, 0, 0.7081], ["Tc", "4i", 0.1994, 0, 0.0868], ["Ge", "4i", 0.1572, 0, 0.7037], ["C", "2a", 0, 0, 0]], "relaxed_in": "r²SCAN", "starting_structure": "a calculated one from the Alexandria database"}, "ground_state": {"method": "r²SCAN", "program": "dft", "energy_above_hull_meV_per_atom": 0, "magnetic_order": "antiferromagnetic", "kind_of_order_is_decided_in_this_method": false}, "notes_on_the_results": {"notes": ["In 10²¹ V/m², Vzz comes out as −3.4 (asymmetry 0.46) at Ce. That isn't given as a value, since the f shell may be partly filled, and this calculation can't be relied on for which of its orbitals are filled.", "By Löwdin's projections, Ge's p orbital along the axis of Vzz holds 0.90 electrons, and the two across it 1.05 each on average. These counts move charge from anions to cations, so they compare only between sites with like neighbours, and to about 0.03 electron. In our tests an imbalance of under 0.2 electron followed the gradient poorly.", "At Tc and C, a coarser mesh of k-points may change the gradient by up to a quarter, or by 0.04 × 10²¹ V/m² where it is small.", "The remaining notes are on the crystal's structure and ground state.", "The magnetic order is undecided, since the lowest states are too close to rank with confidence."]}, "run_times": {"this_property": ["r²SCAN single point with electric field gradients, 2 runs (14 atoms, spin-polarised): 3.5 min (768 k-points) and 5.8 min (384 k-points) on 16 vCPUs (Intel Xeon).", "r²SCAN single point (14 atoms, 384 k-points, spin-polarised): 2.5 min on 16 vCPUs (Intel Xeon).", "Together these used 3.2 vCPU-hours."]}}